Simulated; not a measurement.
{"formula": "Sr2V2O7", "space_group": "C2/m", "property": "shifts of the vibrations at Γ with pressure", "method": {"name": "harmonic modes at Γ, from force constants by perturbation theory in r²SCAN, in cells with 2% less and more volume, with the shape and atoms relaxed", "program": "The DFT code, with our own scripts for the modes and their slopes", "known_error": "In our tests on 14 insulators without moments, half of 62 measured slopes, all under 10 cm⁻¹ per GPa, were met within 0.4, and nine in ten within 1.1."}, "notes": ["A Grüneisen parameter is −d ln ν/d ln V, and a slope is that times the frequency over the bulk modulus, both at zero pressure and 0 K.", "In our tests, two codes' Grüneisen parameters differed by up to 0.15 for lines above 170 cm⁻¹, and mostly by up to 0.4 for those from 90 to 150, and none under 90 was compared. For a line near 90 cm⁻¹ that pressure softens fast, they were −5.9 and −4.4.", "Polar modes are taken at their transverse frequencies.", "The cell's angles change too, so the axes' changes needn't add up to the volume's.", "The remaining notes are on the crystal's structure and ground state.", "In our tests on thirteen oxides of pentavalent V, the gap in r²SCAN was from 13% narrower than the measured one to 30% wider, and more often wider."], "caution": "The crystal's structure or ground state is in some doubt; see the notes after the results.", "values": {"highest_mode_slope_cm-1_per_GPa": 5.1, "highest_mode_gruneisen_parameter": 0.34, "least_gruneisen_parameter_of_modes_from_50_cm-1": -2.9, "modes": [{"frequency_cm-1": 64, "symmetry": "Bg", "allowed_in": "Raman", "gruneisen_parameter": -1.8, "slope_cm-1_per_GPa": -1.9, "kinetic_energy_and_motion": "Sr 84%"}, {"frequency_cm-1": 102, "symmetry": "Au", "allowed_in": "infrared", "gruneisen_parameter": -1.9, "slope_cm-1_per_GPa": -3.2, "kinetic_energy_and_motion": "O 69%, Sr 23%; bends V₂O₇ groups"}, {"frequency_cm-1": 106, "symmetry": "Bu", "allowed_in": "infrared", "gruneisen_parameter": -2.9, "slope_cm-1_per_GPa": -5.0, "kinetic_energy_and_motion": "O 89%; bends V₂O₇ groups"}, {"frequency_cm-1": 109, "symmetry": "Ag", "allowed_in": "Raman", "gruneisen_parameter": -0.6, "slope_cm-1_per_GPa": -1.0, "kinetic_energy_and_motion": "Sr 51%, O 30%, V 19%"}, {"frequency_cm-1": 124, "symmetry": "Bg", "allowed_in": "Raman", "gruneisen_parameter": -0.4, "slope_cm-1_per_GPa": -0.7, "kinetic_energy_and_motion": "O 60%, V 27%; turns V₂O₇ groups"}, {"frequency_cm-1": 149, "symmetry": "Bu", "allowed_in": "infrared", "gruneisen_parameter": 1.6, "slope_cm-1_per_GPa": 3.9, "kinetic_energy_and_motion": "Sr 54%, O 27%, V 19%"}, {"frequency_cm-1": 150, "symmetry": "Bg", "allowed_in": "Raman", "gruneisen_parameter": 1.2, "slope_cm-1_per_GPa": 2.9, "kinetic_energy_and_motion": "Sr 74%, O 26%"}, {"frequency_cm-1": 154, "symmetry": "Au", "allowed_in": "infrared", "gruneisen_parameter": -0.5, "slope_cm-1_per_GPa": -1.4, "kinetic_energy_and_motion": "O 100%; bends V₂O₇ groups"}, {"frequency_cm-1": 183, "symmetry": "Ag", "allowed_in": "Raman", "gruneisen_parameter": 1.2, "slope_cm-1_per_GPa": 3.6, "kinetic_energy_and_motion": "Sr 45%, O 40%, V 15%"}, {"frequency_cm-1": 186, "symmetry": "Bu", "allowed_in": "infrared", "gruneisen_parameter": 1.92, "slope_cm-1_per_GPa": 5.9, "kinetic_energy_and_motion": "Sr 45%, O 30%, V 25%"}, {"frequency_cm-1": 228, "symmetry": "Au", "allowed_in": "infrared", "gruneisen_parameter": 2.09, "slope_cm-1_per_GPa": 7.8, "kinetic_energy_and_motion": "O 54%, Sr 31%"}, {"frequency_cm-1": 232, "symmetry": "Bg", "allowed_in": "Raman", "gruneisen_parameter": 2.3, "slope_cm-1_per_GPa": 8.8, "kinetic_energy_and_motion": "O 52%, Sr 26%, V 22%; turns V₂O₇ groups"}, {"frequency_cm-1": 256, "symmetry": "Ag", "allowed_in": "Raman", "gruneisen_parameter": -0.3, "slope_cm-1_per_GPa": -1.2, "kinetic_energy_and_motion": "O 77%, V 21%; bends V₂O₇ groups"}, {"frequency_cm-1": 296, "symmetry": "Ag", "allowed_in": "Raman", "gruneisen_parameter": 1.4, "slope_cm-1_per_GPa": 6.8, "kinetic_energy_and_motion": "O 76%, V 22%; bends V₂O₇ groups"}, {"frequency_cm-1": 304, "symmetry": "Bg", "allowed_in": "Raman", "gruneisen_parameter": 1.59, "slope_cm-1_per_GPa": 8.0, "kinetic_energy_and_motion": "O 92%; bends V₂O₇ groups"}, {"frequency_cm-1": 318, "symmetry": "Bu", "allowed_in": "infrared", "gruneisen_parameter": -0.44, "slope_cm-1_per_GPa": -2.3, "kinetic_energy_and_motion": "O 86%; bends V₂O₇ groups"}, {"frequency_cm-1": 335, "symmetry": "Bu", "allowed_in": "infrared", "gruneisen_parameter": -0.05, "slope_cm-1_per_GPa": -0.3, "kinetic_energy_and_motion": "O 84%, V 16%; bends V₂O₇ groups"}, {"frequency_cm-1": 361, "symmetry": "Ag", "allowed_in": "Raman", "gruneisen_parameter": 0.17, "slope_cm-1_per_GPa": 1.0, "kinetic_energy_and_motion": "O 86%; bends V₂O₇ groups"}, {"frequency_cm-1": 363, "symmetry": "Au", "allowed_in": "infrared", "gruneisen_parameter": 0.58, "slope_cm-1_per_GPa": 3.4, "kinetic_energy_and_motion": "O 87%; bends V₂O₇ groups"}, {"frequency_cm-1": 379, "symmetry": "Bu", "allowed_in": "infrared", "gruneisen_parameter": 0.85, "slope_cm-1_per_GPa": 5.3, "kinetic_energy_and_motion": "O 83%; bends V₂O₇ groups"}, {"frequency_cm-1": 386, "symmetry": "Bg", "allowed_in": "Raman", "gruneisen_parameter": 0.71, "slope_cm-1_per_GPa": 4.5, "kinetic_energy_and_motion": "O 92%; bends V₂O₇ groups"}, {"frequency_cm-1": 422, "symmetry": "Au", "allowed_in": "infrared", "gruneisen_parameter": 0.84, "slope_cm-1_per_GPa": 5.8, "kinetic_energy_and_motion": "O 97%; bends V₂O₇ groups"}, {"frequency_cm-1": 485, "symmetry": "Ag", "allowed_in": "Raman", "gruneisen_parameter": 0.19, "slope_cm-1_per_GPa": 1.5, "kinetic_energy_and_motion": "V 63%, O 37%; stretches V–O symmetrically"}, {"frequency_cm-1": 752, "symmetry": "Bu", "allowed_in": "infrared", "gruneisen_parameter": 0.62, "slope_cm-1_per_GPa": 7.6, "kinetic_energy_and_motion": "O 78%, V 22%; stretches V–O"}, {"frequency_cm-1": 821, "symmetry": "Au", "allowed_in": "infrared", "gruneisen_parameter": 0.42, "slope_cm-1_per_GPa": 5.6, "kinetic_energy_and_motion": "O 64%, V 36%; stretches V–O antisymmetrically"}, {"frequency_cm-1": 837, "symmetry": "Bu", "allowed_in": "infrared", "gruneisen_parameter": 0.55, "slope_cm-1_per_GPa": 7.5, "kinetic_energy_and_motion": "O 65%, V 35%; stretches V–O antisymmetrically"}, {"frequency_cm-1": 850, "symmetry": "Ag", "allowed_in": "Raman", "gruneisen_parameter": 0.5, "slope_cm-1_per_GPa": 7.0, "kinetic_energy_and_motion": "O 67%, V 32%; stretches V–O antisymmetrically"}, {"frequency_cm-1": 866, "symmetry": "Bg", "allowed_in": "Raman", "gruneisen_parameter": 0.48, "slope_cm-1_per_GPa": 6.8, "kinetic_energy_and_motion": "O 65%, V 35%; stretches V–O antisymmetrically"}, {"frequency_cm-1": 911, "symmetry": "Ag", "allowed_in": "Raman", "gruneisen_parameter": 0.46, "slope_cm-1_per_GPa": 6.8, "kinetic_energy_and_motion": "O 88%; stretches V–O symmetrically"}, {"frequency_cm-1": 921, "symmetry": "Bu", "allowed_in": "infrared", "gruneisen_parameter": 0.34, "slope_cm-1_per_GPa": 5.1, "kinetic_energy_and_motion": "O 99%; stretches V–O"}], "bulk_modulus_GPa": 61, "percent_change_of_axes_for_1_percent_of_volume": {"a": 0.09, "b": 0.61, "c": 0.36}}, "structure": {"cell": {"a": 7.604, "b": 9.711, "c": 4.994, "beta": 101.29}, "sites": [["Sr", "4g", 0, 0.3012, 0], ["V", "4i", 0.2186, 0, 0.4168], ["O", "2c", 0, 0, 0.5], ["O", "4i", 0.3717, 0, 0.7096], ["O", "8j", 0.2408, 0.143, 0.2331]], "relaxed_in": "r²SCAN", "starting_structure": "a calculated one from the Alexandria database"}, "ground_state": {"method": "r²SCAN", "program": "dft", "energy_above_hull_meV_per_atom": 26, "magnetic_order": "none"}, "notes_on_the_results": {"notes": ["A separate calculation of its harmonic spectrum, by frozen waves, found no imaginary mode at its own wavevectors.", "The remaining notes are on the crystal's structure and ground state.", "The crystal lies 26 meV per atom above another structure of this formula, in space group P4_1."]}, "run_times": {"this_property": ["r²SCAN relaxation in a fixed cell, 9 runs (11 atoms, 224 k-points): from 10 s (2 steps) to 33 s (5 steps) on 16 vCPUs, summing to 2.3 min.", "r²SCAN DFPT Γ-point phonons with their ground state, 3 runs (11 atoms, 48 k-points): 18 to 35 s each on 16 vCPUs (Intel Xeon), summing to 74 s.", "Together these used 57 vCPU-minutes."]}}